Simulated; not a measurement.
{"formula": "FeSe2", "space_group": "Pnnm", "property": "sound speeds, the Debye temperature, and rough estimates of the thermal conductivity", "method": {"name": "Christoffel's equation for sound, starting from the crystal as relaxed in vdW-DF2", "program": "VASP 6.6.1", "run_in": "vdW-DF2", "by_quantity": ["Debye temperature, longitudinal speed of sound, transverse speed of sound: vdW-DF2, from the elastic constants"], "in_general": "The elastic constants, from strained cells in the ground state's own method, give the speeds and the Debye temperature. Cahill's model gives the conductivity of a glass, and Slack's formula a rough one for the crystal, with no scattering calculated and the anharmonicity guessed from Poisson's ratio. In our test on 51 measured crystals, with r²SCAN's elastic constants, Slack's was typically off by a factor of 2.6, either way. The ground state's own program gives the stresses. Our own scripts fit the elastic constants to them, and apply the published formulas."}, "values": {"longitudinal_sound_speed_of_a_polycrystal_in_km/s": 5.32, "shear_sound_speed_of_a_polycrystal_in_km/s": 3.3, "Debye_mean_of_the_sound_speeds_in_km/s": 3.63, "highest_sound_speed_in_any_direction_in_km/s": 5.7, "lowest_sound_speed_in_any_direction_in_km/s": 2.98, "acoustic_impedance_of_a_polycrystal_in_MRayl": 33.5, "Debye_temperature_from_the_elastic_constants_in_K": 407, "least_lattice_thermal_conductivity_at_300_K_by_Cahill's_model_in_W/(m_K)": 0.85, "lattice_thermal_conductivity_at_300_K_by_Slack's_formula_in_W/(m_K)": 27.8}, "structure": {"cell": {"a": 5.021, "b": 6.019, "c": 3.729}, "sites": [["Fe", "2a", 0, 0, 0], ["Se", "4g", 0.2174, 0.3676, 0]], "relaxed_in": "vdW-DF2", "starting_structure": "a measured one from the Crystallography Open Database"}, "notes_on_the_results": {"notes": ["Sound, from the elastic constants by VASP's vdW-DF2: in a polycrystal 5.32 km/s lengthwise and 3.30 in shear, from a bulk modulus of 86.8 GPa, a shear modulus of 68.6 GPa and a density of 6.30 g/cm³. Its acoustic impedance is 33.5 MRayl.", "The three waves' speeds in km/s are 5.16, 3.46 and 3.41 along a; 5.70, 3.46 and 2.98 along b; 5.24, 3.41 and 2.98 along c. Over all directions they range from 2.98 to 5.70.", "Debye temperature: 407 K, from a mean speed of 3.63 km/s, which is over the single crystal's directions and weights the slowest waves most.", "Cahill's model gives 0.85 W/(m K) at 300 K for the conductivity that its lattice would have as a glass, which is roughly the least that it could have.", "Slack's formula gives 28 W/(m K) at 300 K, for 6 atoms in the primitive cell and a Grüneisen parameter of 1.24, which is only guessed from Poisson's ratio, 0.19. No scattering of phonons was calculated."]}, "run_times": {"this_calculation": ["The learned potential PET-OMat, finite-difference Hessian to precondition DFT's relaxation, 6 runs (6 atoms): 7 to 8 s each on 4 vCPUs (Intel Xeon), summing to 43 s.", "VASP, vdW-DF2 relaxation in a fixed cell for the elastic constants, 6 runs (6 atoms, 2,772 k-points): from 7.7 min (2 steps) to 19 min (3 steps) on 16 vCPUs, summing to 75 min.", "Together these used 20 vCPU-hours."]}}